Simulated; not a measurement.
{"property": "how strain changes a point defect's energies", "host": "B2 NiAl", "formula": "NiAl", "defect": "Ga on a site of Ni", "symbol": "Ga_Ni", "method": "Plane-wave PAW DFT, in a supercell of 128 sites with 6×6×6 k-points, Methfessel–Paxton smearing of 0.2 eV and the defect's own symmetry, at 0 K and without vibrations, dispersion or spin–orbit coupling. It started on that site and was rattled and relaxed, and no other site was searched. PBEsol relaxed the atoms to 0.005 eV/Å without strain, and to 0.01 at each strain of the series. r²SCAN and RPBE each moved the atoms again, without strain. Each method has its own lattice and elastic constants, and its cutoff's middle is 390 eV in PBEsol, 570 eV in r²SCAN and 390 eV in RPBE. Each relaxed cell was searched for lower electronic states of that symmetry. A strained one starts from the unstrained structure and magnetic order, so another form may come lower under strain. Dipoles come from the stress less the perfect supercell's, averaged over the defect's own symmetry.", "known_error": "On about 4×4×4 k-points the main method (PBEsol, or RPBE in Fe, Co and Ni) missed 63 measured volumes of solutes and vacancies in elemental metals by just over 25% of their mean size on average, with every clear sign right, which narrowly fails a mark that was set beforehand. It was worst in iron and for both vacancies that were checked, whose contractions came out about twice the measured ones. No compound was checked. The series' departures from straight lines depend on the k-mesh, and are unsure.", "definitions": "Strain and stress are positive in tension. The conventional cell's a lies along x and its b in the plane of x and y, and tensors are listed as xx, yy, zz, yz, xz and xy. The elastic dipole is minus the formation energy's slope in the strain, with the atoms' chemical potentials fixed. The relaxation volume is that energy's slope in the pressure, where 1 Å³ is 6.24 meV/GPa. It's the crystal's change of volume at a fixed number of sites. An atom's listed neighbours are only its nearest, and may leave out bonds that are over about a tenth longer. Under biaxial strain the crystal is a film on the named plane with a free face, and under uniaxial stress a bar along the named direction with free sides, both by linear elasticity.", "notes": [], "host_crystal": {"space_group": "Pm-3m", "a_b_c_Å": {"PBEsol": [2.862, 2.862, 2.862], "r²SCAN": [2.864, 2.864, 2.864], "RPBE": [2.916, 2.916, 2.916]}, "volume_per_atom_Å3": {"PBEsol": 11.72, "r²SCAN": 11.74, "RPBE": 12.4}, "bulk_modulus_GPa": {"PBEsol": 173, "r²SCAN": 176, "RPBE": 149}, "elastic_constants_in_PBEsol_GPa": {"C11": 225, "C12": 147, "C44": 128}}, "structure_in_PBEsol": {"point_group_within_0.04_Å": "m-3m", "in_words": "One Ga has 8 Al at 2.59 Å and 6 Ni at 2.84 Å, and lies on a site of Ni, which in the perfect crystal has 8 neighbours at a mean 2.48 Å.", "nearest_atoms_Å": ["Ga 0.00 0.00 0.00", "Al 1.49 1.49 1.49", "Al -1.49 1.49 1.49", "Al 1.49 1.49 -1.49", "Al -1.49 1.49 -1.49", "Al -1.49 -1.49 1.49", "Al 1.49 -1.49 1.49", "Al -1.49 -1.49 -1.49", "Al 1.49 -1.49 -1.49", "Ni 0.00 0.00 2.84", "Ni 2.84 0.00 0.00", "Ni -2.84 0.00 0.00", "Ni 0.00 0.00 -2.84", "Ni 0.00 2.84 0.00", "Ni 0.00 -2.84 0.00"]}, "Bader_charges_and_volumes_in_PBEsol": "Ga -1.08 e and 17.6 Å³; the perfect host's Al +1.74 e and 6.2 Å³; the perfect host's Ni -1.74 e and 17.2 Å³", "elastic_dipole_eV": {"PBEsol": [7.1, 7.1, 7.1, 0.0, 0.0, 0.0], "r²SCAN": [7.1, 7.1, 7.1, 0.0, 0.0, 0.0], "RPBE": [6.7, 6.7, 6.7, 0.0, 0.0, 0.0]}, "relaxation_volume_Å3": {"PBEsol": 6.6, "r²SCAN": 6.5, "RPBE": 7.1}, "slopes_of_the_formation_energy": {"meV_per_%_of_biaxial_strain": {"(0 0 1)": {"PBEsol": -49, "r²SCAN": -51, "RPBE": -46}}, "meV_per_%_of_strain_under_uniaxial_stress": {"[1 0 0]": {"PBEsol": -15, "r²SCAN": -16, "RPBE": -14}}}, "agreement_of_the_methods": "Each of the defect's volumes and slopes has 3 methods. Of the 3 that aren't close to zero, they agree on every sign, and their range is a median 11% of the largest size.", "series_in_PBEsol": {"hydrostatic_pressure": {"volume_change_%": [-1.5, 0.0, 1.5], "pressure_GPa": [2.68, 0.0, -2.5], "defect": {"change_in_formation_energy_meV": [107, 0, -106], "mean_distance_from_Ga_to_its_8_nearest_Al_Å": [2.572, 2.586, 2.601]}}, "biaxial_strain_on_(0 0 1)": {"strain_%": [-2.0, -1.0, 0.0, 1.0, 2.0], "stress_GPa": [-3.42, -1.75, 0.0, 1.86, 3.87], "volume_change_per_unit_strain": 0.69, "defect": {"change_in_formation_energy_meV": [87, 44, 0, -56, -114], "mean_distance_from_Ga_to_its_8_nearest_Al_Å": [2.574, 2.58, 2.586, 2.593, 2.602]}}, "uniaxial_stress_along_[1 0 0]": {"strain_%": [-1.0, 0.0, 1.0], "stress_GPa": [-1.16, 0.0, 1.02], "volume_change_per_unit_strain": 0.21, "defect": {"change_in_formation_energy_meV": [12, 0, -17], "mean_distance_from_Ga_to_its_8_nearest_Al_Å": [2.584, 2.586, 2.589]}}}, "run_times": ["PBEsol relaxation, in the DFT code (128 atoms): 30 s on 32 vCPUs (AMD EPYC).", "PBEsol relaxation and search for lower states of the perfect supercell, in the DFT code (128 atoms): 56 s on 32 vCPUs (AMD EPYC).", "PBEsol relaxation and search for lower states, in the DFT code (128 atoms): 75 s on 32 vCPUs (AMD EPYC).", "PBEsol relaxations and searches for lower states under strain of the perfect supercell, in the DFT code, 3 runs (128 atoms): 116 to 393 s each on 32 vCPUs (AMD EPYC).", "PBEsol relaxations and searches for lower states under strain, in the DFT code, 3 runs (128 atoms): 248 to 1,624 s each on 32 vCPUs (Intel Xeon).", "r²SCAN relaxation and search for lower states of the perfect supercell, in the DFT code (128 atoms): 123 s on 32 vCPUs (AMD EPYC).", "r²SCAN relaxation and search for lower states, in the DFT code (128 atoms): 255 s on 32 vCPUs (Intel Xeon).", "RPBE relaxation and search for lower states of the perfect supercell, in the DFT code (128 atoms): 76 s on 32 vCPUs (AMD EPYC).", "RPBE relaxation and search for lower states, in the DFT code (128 atoms): 96 s on 32 vCPUs (Intel Xeon)."]}